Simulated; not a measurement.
{"formula": "SrSnO3", "space_group": "Pnma", "property": "point defect", "of": {"defect": "Li on Sr's site"}, "method": {"name": "HSE06 supercell at one k-point, with the atoms held where r²SCAN left them after a search in PBEsol, and corrected for its size", "program": "VASP 6.6.1, with our DFT code for the band gap and the permittivities, and pydefect 0.10.1 for the correction", "known_error": "Only two deep acceptors' levels were checked, which were 0.06 and 0.13 eV deeper than measured; it binds localised holes less deeply than our study in r²SCAN, by up to 2 eV in the widest gaps."}, "notes": ["Charges from +1 to −1 were calculated, in a supercell of 80 atoms whose images lie 11.4 Å apart. There, at one mean-value k-point, away from Γ, VASP relaxed eight defect structures with PBEsol, and then, with r²SCAN, the best at each charge that the defect held. A relaxation stops, often at its first step in the second functional, once it is predicted to gain under 4 meV more in the first or 8 meV in the second, and that gain is counted. One that runs out of steps may have up to 50 meV left. The size correction (after Kumagai and Oba) uses a static permittivity of 14.5 to 17.0 by axis.", "VASP then ran HSE06 on three of the defect's structures and on the perfect cell, with the atoms held. Those are the states that were stable in r²SCAN or might become so, and the hybrid hasn't tested any other charge. The valence-band top is the perfect cell's highest level, moved by r²SCAN's step from its k-point to the true top, and the gap of 3.5 eV is HSE06's by our DFT code. These values leave out spin–orbit coupling, which hardly changes the ground state's gap.", "The remaining notes are on the crystal's structure and ground state.", "The gap in r²SCAN is typically 20 to 30% too narrow, by our tests."], "caution": "Some of these results are doubtful; see the notes after them.", "values": {"host_band_gap_eV": 3.53, "stable_charges": null, "transition_levels": [{"charges": "+1/-1", "above_valence_band_eV": null, "below_conduction_band_eV": null}]}, "structure": {"cell": {"a": 5.73, "b": 8.087, "c": 5.721}, "sites": [["Sr", "4c", 0.0268, 0.25, 0.4944], ["Sn", "4a", 0, 0, 0], ["O", "4c", 0.4865, 0.25, 0.5673], ["O", "8d", 0.2178, 0.5354, 0.7174]], "relaxed_in": "r²SCAN", "starting_structure": "a measured one from the Crystallography Open Database"}, "ground_state": {"method": "r²SCAN", "program": "our DFT code", "energy_above_hull_meV_per_atom": 0, "magnetic_order": "none"}, "notes_on_the_results": {"notes": ["As the Fermi level rises through the gap, the defect's charge seems to go from +1 to −1. (+1/−1) isn't settled: at a charge of 0, the study in r²SCAN, with self-interaction taken out, traps its hole, and the hybrid binds it less than that study does, and by under 0.6 eV if at all, on a structure from that study. Whatever that state's energy, the charges +1 and −1 cross 0.60 eV above the valence-band top and 2.94 eV below the conduction-band bottom, so the acceptor level is at least that deep. The charge of +1 may not be stable at all, since the state at a charge of 0 may lie lower.", "Counting from the valence-band top, the study from r²SCAN's energies, in the same gap, has (+1/0) unsettled at 0.25 eV; (0/−1) at 0.75 eV. That study's energy at a charge of 0 isn't plain r²SCAN's, whose self-interaction tends to spread a carrier. The trapped hole's energy is taken from its orbital, as calculated in the same structure without that carrier.", "At a charge of −1, it has 4 O at 2.13 to 2.24 Å, where Sr had 8 O at 2.52 to 2.86 Å (of which 5 O are now 3.37 to 3.69 Å away), and lies 0.9 Å off the site. At a charge of +1, it has 4 O at 2.01 to 3.00 Å, where Sr had 8 O at 2.52 to 2.86 Å (of which 4 O are now 3.19 to 3.60 Å away), and lies 0.7 Å off the site, and one O atom has moved 1.4 Å off its site.", "With self-interaction taken out, the study in r²SCAN traps a hole 0.75 eV from the valence-band top, at a charge of 0. Methods can differ by half an eV or more on such a carrier, even on one structure.", "These further numbers aren't settled. A state at a charge of 0 isn't counted, since a carrier is bound less than in r²SCAN with its self-interaction taken out. If it is counted, then by HSE06's own states, at +1, 0 and −1, the metastable (0/−1) lies 0.41 eV above the valence-band top.", "Places off the site weren't searched at a charge of −1, and so small an ion may lie lower at one. This Li has no valence electron left to give once the defect's charge is −1, so at +1 the further holes are on the host's atoms, some of which may have formed a new bond. Only the nearest neighbours are listed, so longer bonds may be left out.", "HSE06 often makes so wide a gap too narrow, by a few tenths of an eV or, in the widest, by over 2 eV, so levels may lie further from one edge or both than is given, and one just inside the true gap may be missed."]}, "run_times": {"this_property": ["Our DFT code, r²SCAN single point (20 atoms, 36 k-points): 25 s on 4 vCPUs (Intel Xeon Platinum 8259CL).", "Our DFT code, HSE06 single point (20 atoms, 32 k-points): 49 s on 16 vCPUs (AMD EPYC).", "Our DFT code, r²SCAN single point with band energies (20 atoms, 64 k-points, bands at 4 k-points): 11 s on 16 vCPUs (AMD EPYC).", "Our DFT code, r²SCAN DFPT Γ-point phonons, permittivity and Born charges with their ground state (20 atoms, 72 k-points, further k-points of its own for the field's response): 73 s on 16 vCPUs (Intel Xeon).", "pydefect, finite-size charge corrections, 17 runs: 2 to 3 s each on 4 vCPUs, summing to 36 s.", "Its runs, timed or not, include those on the perfect crystal, and the semilocal search for the defect's structures."]}}